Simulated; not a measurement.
{"formula": "MgIn4S7", "space_group": "P-3m1", "property": "orbital make-up of the electronic states", "method": {"name": "r²SCAN+rVV10, with Löwdin's projections of the states", "program": "our DFT code", "known_error": "In our tests on 61 crystals, our DFT code and VASP agreed within 0.05 eV on a centre and 1 point on a share nine times in ten, but another choice of orbitals often changes a share by 10 to 60% of itself, and typically moves a centre by 0.1 eV, or by 0.3 for an early metal's d and 0.7 for a metal's p."}, "notes": ["Our DFT code projects the states on free atoms' orbitals, made orthogonal by Löwdin's method, and our own script averages over energy, so counts and shares are approximate.", "A shell's centre is the mean energy of the middle 80% of its filled states, over all its element's atoms, and its marks are the means around their 10% and 90% points. Its count includes its share of the bonds, so a formally empty shell has one too.", "Energies are from the valence-band top, and states are counted down to −17 eV. A shell may have gaps between its marks, so its centre is a mean and needn't be a level. Weight in a distant band can pull a mark far out, and the centre too.", "The shares of the highest filled and the lowest empty state are means over any states that are degenerate with them. Those within 0.3 eV can differ, since a flatter band nearby can outweigh that state.", "The rest of the states lies in shells that aren't named, such as most elements' outer s, or in no orbital, as between the atoms. Most metals' empty p shells aren't projected on, so their neighbours' counts and shares take in part of that weight.", "These states are calculated without spin–orbit coupling, which would split In 5p.", "The remaining notes are on the crystal's structure and ground state.", "The gap in r²SCAN+rVV10 is typically 20 to 30% too narrow, by our tests."], "structure": {"cell": {"a": 3.783, "c": 20.984}, "sites": [["Mg", "1a", 0, 0, 0], ["In", "2d", "1/3", "2/3", 0.1555], ["In", "2d", "1/3", "2/3", 0.4152], ["S", "1b", 0, 0, 0.5], ["S", "2c", 0, 0, 0.214], ["S", "2d", "1/3", "2/3", 0.6435], ["S", "2d", "1/3", "2/3", 0.9305]], "relaxed_in": "r²SCAN+rVV10", "starting_structure": "a calculated one from the Alexandria database"}, "values": {"filled_shells": {"In 5s": {"electrons_per_atom": 0.9, "centre_eV": -5.71, "lower_mark_eV": -12.4, "upper_mark_eV": -3.1}, "In 5p": {"electrons_per_atom": 1.5, "centre_eV": null, "lower_mark_eV": null, "upper_mark_eV": -1.3}, "S 3p": {"electrons_per_atom": 4.7, "centre_eV": -2.05, "lower_mark_eV": -4.8, "upper_mark_eV": -0.5}}, "shares_within_0.3_eV_of_the_valence_band_top_percent": {"S 3p": 96, "In 5p": 1, "the rest": 3}, "shares_within_0.3_eV_of_the_conduction_band_bottom_percent": {"In 5s": 43, "S 3p": 29, "In 5p": 21, "the rest": 8}, "shares_of_the_highest_filled_state_percent": {"S 3p": 97, "the rest": 3}, "shares_of_the_lowest_empty_state_percent": {"In 5s": 43, "S 3p": 26, "In 5p": 21, "the rest": 9}}, "ground_state": {"method": "r²SCAN+rVV10", "program": "our DFT code", "energy_above_hull_meV_per_atom": 48, "magnetic_order": "none"}, "notes_on_the_results": {"notes": ["Part of In 5p lies far down, among the s bands, which pull its lower mark down to −12.6 eV, and can pull its centre too, which comes out at −5.83 eV, so neither is given as a value."]}, "run_times": {"this_property": ["Our DFT code, r²SCAN+rVV10 single point with density of states (12 atoms, 192 k-points, 867-point k-mesh for the density of states): 20 s on 16 vCPUs (AMD EPYC)."]}}